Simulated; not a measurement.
{"formula": "YThAl6", "space_group": "P-6m2", "property": "optical response and colour of a metal", "method": {"name": "r²SCAN", "program": "dft", "known_error": "In our tests on 21 metals, its reflectance near 633 nm missed the measured one by 4 percentage points in the median, but by 19 to 28 in copper, TiN and AuAl₂, and in an earlier test by 38 in VN."}, "notes": ["The spectrum is that of independent particles, without local fields or spin–orbit coupling. The free electrons' damping isn't calculated, but taken as 0.1 eV. The transitions between bands are smeared by 0.1 eV, and their lifetimes, which would smooth peaks and dips, are left out.", "A reflectance is a flat surface's at normal incidence, and the colour is that of its mirror reflection in daylight. They and ε are means over polarisations. The film is free-standing and has that mean ε, and the sunlight is AM1.5G. The sphere is far smaller than the wavelength, and a value for a range is a mean over photon energy.", "The lowest plasmon is taken as the first energy at which ε₁ rises through zero with an ε₂ under 2, or under 5 if that zero is sharp. The strongest peak of energy loss can lie far higher. Over 8 eV ε₁ often grazes zero, so the plasmon can be many eV wide, and another zero could have counted. Its energy hasn't been tested against measurement."], "values": {"unscreened_plasma_energy_of_free_electrons_eV": 2.99, "least_unscreened_plasma_energy_over_polarisations_eV": 2.25, "polarisation_of_plasmon_and_onset": "along c", "lowest_plasmon_eV": 14.4, "interband_onset_eV": null, "reflectance_percent": {"450 nm": 63, "550 nm": 71, "633 nm": 65, "650 nm": 65}, "permittivity_at_633_nm": {"ε1": -3.6, "ε2": 39}, "interband_ε2": {"0.5 eV": 55, "0.75 eV": 49, "1 eV": 51, "1.25 eV": 57, "1.5 eV": 42, "2 eV": 39, "3 eV": 15, "5 eV": 8.7}, "plasmonic_quality_−ε1/ε2_at_633_nm": 0.09, "colour_CIELAB": {"L*": 86, "a*": -4, "b*": 5, "C*": 6}, "sunlight_absorbed_by_an_opaque_piece_percent": 34, "daylight_through_a_10_nm_film_percent": 12, "width_of_hyperbolic_range_eV": 0.0, "absorption_of_a_small_sphere_in_water_um2_per_um3": {"400 to 700 nm": 11, "700 to 1350 nm": 2.9}, "mean_interband_ε2_from_800_to_2500_nm": 51}, "structure": {"cell": {"a": 6.43, "c": 4.589}, "sites": [["Y", "1a", 0, 0, 0], ["Th", "1d", "1/3", "2/3", 0.5], ["Al", "3j", 0.5268, 0.4732, 0], ["Al", "3k", 0.8095, 0.1905, 0.5]], "relaxed_in": "r²SCAN", "starting_structure": "a calculated one from the Alexandria database"}, "ground_state": {"method": "r²SCAN", "program": "dft", "energy_above_hull_meV_per_atom": 0, "magnetic_order": "none"}, "notes_on_the_results": {"notes": ["The free electrons' plasma energy is 2.99 eV (2.2 across c and 4.1 along c). The plasmon is given for light polarised along c, where the crystal conducts best. That polarisation's ε₁ first rises through zero at 0.72 eV, but with an ε₂ of 46 that is too damped to count as a plasmon. The lowest zero that is sharp, or has little loss, is the plasmon at 14.40 eV.", "Up to 8 eV, the mean ε₂ of the transitions between bands has a local peak of 59 at 1.2 eV. For light polarised along c, the ε₂ of the transitions between bands is already over 1 at 0.3 eV, the lowest energy that is looked at, so no onset is given. A clear window, in which it stays under 1 just above the plasmon, is looked for only where the plasmon lies under 5 eV.", "At 633 nm, depending on the polarisation, it reflects 66% across c and 63% along c, a contrast of 3 points.", "The absorption of a small sphere of it in water has no strong, clear peak between 0.5 and 5 eV, but rises to 64 μm² per μm³ by 5 eV. The sphere's plasmon needs ε₁ near −3.5 and a small ε₂.", "From 1.34 eV to 1.82 eV, ε₁ is negative for one polarisation and positive for another, and that is the widest of several such stretches. But to count as hyperbolic it has to be larger in size than ε₂ in both, and no such range is 0.05 eV wide. Within that stretch it comes nearest at 1.64 eV, where ε is 6.2 + 40i across c and −9.6 + 41i along c."]}, "run_times": {"this_property": ["r²SCAN single point with independent-particle optics (8 atoms, 490 k-points, 86 bands, k·p interpolation between the k-points): 84 s on 4 vCPUs (Intel Xeon)."]}}